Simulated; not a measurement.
{"formula": "Na3I2Cl", "space_group": "Immm", "property": "spin–orbit splittings at the band edges", "method": {"name": "r²SCAN with spin–orbit coupling", "program": "dft", "known_error": "In our tests on 11 semiconductors with no atom heavier than tellurium, r²SCAN's split-off energies were typically 5% under the measured ones (in Carrier and Wei, arXiv:cond-mat/0403409), while its gaps are usually too narrow, and its spin splittings have had only one test against measurement (Sakano et al., arXiv:1205.3005)."}, "notes": ["The bands, and so the gap, were made self-consistent with spin–orbit coupling, with no atom moved.", "The crystal has an inversion, which with time reversal keeps every level twofold, so no band's spins are split.", "The remaining notes are on the crystal's structure and ground state.", "The gap of a halide in r²SCAN+rVV10 is typically 25 to 35% too narrow, by our tests.", "With spin–orbit coupling a gap in r²SCAN+rVV10 is usually too narrow, so it needn't be nearer the real one than the gap without."], "values": {"r²SCAN_gap_without_the_coupling_eV": 4.33, "r²SCAN_gap_with_the_coupling_eV": 4.17, "valence_top_at": "Γ", "conduction_bottom_at": "Γ", "valence_spin_splitting_meV": 0, "valence_spin_splitting_coefficient_α_eV_Å": 0, "conduction_spin_splitting_meV": 0, "conduction_spin_splitting_coefficient_α_eV_Å": 0}, "structure": {"cell": {"a": 4.312, "b": 6.188, "c": 13.069}, "sites": [["Na", "2a", 0, 0, 0], ["Na", "4i", 0, 0, 0.356], ["I", "4j", 0.5, 0, 0.1699], ["Cl", "2d", 0.5, 0, 0.5]], "relaxed_in": "r²SCAN+rVV10", "starting_structure": "a calculated one from the Alexandria database"}, "ground_state": {"method": "r²SCAN+rVV10", "program": "dft", "energy_above_hull_meV_per_atom": 33, "magnetic_order": "none"}, "notes_on_the_results": {"notes": ["Without the coupling, neither edge is a threefold level that lies clear of the other bands, so no split-off energy is given."]}, "run_times": {"this_property": ["r²SCAN single point, 2 runs (6 atoms): 10 s (48 k-points) and 15 s (240 k-points) on 4 vCPUs (Intel Xeon).", "r²SCAN single point with band energies, 2 runs (6 atoms, 48 k-points): 5 s (bands at 8 k-points) and 17 s (bands at 78 k-points) on 4 vCPUs (Intel Xeon).", "r²SCAN+SOC single point with band energies (6 atoms, 48 k-points, with a search for the band edges over many further k-points): 7 s on 16 vCPUs (Intel Xeon).", "Together these used 5.0 vCPU-minutes."]}}